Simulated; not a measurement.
{"formula": "C10H13ClN2O3S", "space_group": "P2_1", "property": "electric field gradients and quadrupole couplings", "method": {"name": "r²SCAN+rVV10", "program": "dft", "known_error": "In our tests on 74 crystals, 83 quadrupole couplings of various elements lay typically 10% from the measured ones, and within 25% four times in five, though small ones can be far off."}, "notes": ["The gradients are for atoms at rest. Vzz is the tensor's principal value of largest size. A coupling is the size of eQVzz/h, for the isotope's tabulated quadrupole moment Q (Stone, IAEA, INDC(NDS)-0833, 2021). A site's number counts its element's sites in the structure's order.", "Our tests had no ²H, and no ¹⁴N in a molecule. Where water or a CH₃, NH₃ or NH₄ group turns, a measured coupling is an average, and can be far smaller.", "The remaining notes are on the crystal's structure and ground state.", "In a crystal of molecules, the gap in r²SCAN+rVV10 was typically 35 to 45% narrower than by G₀W₀ in our tests."], "caution": "Some of these results are doubtful; see the notes after them.", "values": {"sites": {"C1": {"Vzz_1e21_V_per_m2": 3.14, "asymmetry": 0.19}, "C2": {"Vzz_1e21_V_per_m2": -2.06, "asymmetry": 0.11}, "C3": {"Vzz_1e21_V_per_m2": 2.33, "asymmetry": 0.73}, "C4": {"Vzz_1e21_V_per_m2": 3.11, "asymmetry": 0.18}, "C5": {"Vzz_1e21_V_per_m2": 2.54, "asymmetry": 0.23}, "C6": {"Vzz_1e21_V_per_m2": 2.46, "asymmetry": 0.21}, "C7": {"Vzz_1e21_V_per_m2": -3.69, "asymmetry": 0.52}, "C8": {"Vzz_1e21_V_per_m2": 0.58, "asymmetry": 0.96}, "C9": {"Vzz_1e21_V_per_m2": 3.23, "asymmetry": 0.24}, "C10": {"Vzz_1e21_V_per_m2": -0.65, "asymmetry": 0.78}, "H1": {"Vzz_1e21_V_per_m2": 2.86, "asymmetry": 0.07, "isotope": "2H", "quadrupole_coupling_size_MHz": 0.197, "highest_NQR_line_MHz": 0.151}, "H2": {"Vzz_1e21_V_per_m2": 2.84, "asymmetry": 0.06, "isotope": "2H", "quadrupole_coupling_size_MHz": 0.196, "highest_NQR_line_MHz": 0.15}, "H3": {"Vzz_1e21_V_per_m2": 2.82, "asymmetry": 0.24, "isotope": "2H", "quadrupole_coupling_size_MHz": 0.195, "highest_NQR_line_MHz": 0.157}, "H4": {"Vzz_1e21_V_per_m2": 2.87, "asymmetry": 0.02, "isotope": "2H", "quadrupole_coupling_size_MHz": 0.198, "highest_NQR_line_MHz": 0.15}, "H5": {"Vzz_1e21_V_per_m2": 2.87, "asymmetry": 0.07, "isotope": "2H", "quadrupole_coupling_size_MHz": 0.198, "highest_NQR_line_MHz": 0.152}, "H6": {"Vzz_1e21_V_per_m2": 3.3, "asymmetry": 0.19, "isotope": "2H", "quadrupole_coupling_size_MHz": 0.228, "highest_NQR_line_MHz": 0.182}, "H7": {"Vzz_1e21_V_per_m2": 2.8, "asymmetry": 0.03, "isotope": "2H", "quadrupole_coupling_size_MHz": 0.194, "highest_NQR_line_MHz": 0.146}, "H8": {"Vzz_1e21_V_per_m2": 2.89, "asymmetry": 0.07, "isotope": "2H", "quadrupole_coupling_size_MHz": 0.199, "highest_NQR_line_MHz": 0.153}, "H9": {"Vzz_1e21_V_per_m2": 2.69, "asymmetry": 0.07, "isotope": "2H", "quadrupole_coupling_size_MHz": 0.186, "highest_NQR_line_MHz": 0.143}, "H10": {"Vzz_1e21_V_per_m2": 2.74, "asymmetry": 0.02, "isotope": "2H", "quadrupole_coupling_size_MHz": 0.189, "highest_NQR_line_MHz": 0.143}, "H11": {"Vzz_1e21_V_per_m2": 2.74, "asymmetry": 0.08, "isotope": "2H", "quadrupole_coupling_size_MHz": 0.189, "highest_NQR_line_MHz": 0.146}, "H12": {"Vzz_1e21_V_per_m2": 2.7, "asymmetry": 0.02, "isotope": "2H", "quadrupole_coupling_size_MHz": 0.186, "highest_NQR_line_MHz": 0.141}, "H13": {"Vzz_1e21_V_per_m2": 2.7, "asymmetry": 0.02, "isotope": "2H", "quadrupole_coupling_size_MHz": 0.186, "highest_NQR_line_MHz": 0.141}, "O1": {"Vzz_1e21_V_per_m2": -13.0, "asymmetry": 0.74, "isotope": "17O", "quadrupole_coupling_size_MHz": 8.05, "highest_NQR_line_MHz": 2.22}, "O2": {"Vzz_1e21_V_per_m2": 11.4, "asymmetry": 0.18, "isotope": "17O", "quadrupole_coupling_size_MHz": 7.06, "highest_NQR_line_MHz": 2.11}, "O3": {"Vzz_1e21_V_per_m2": 11.8, "asymmetry": 0.1, "isotope": "17O", "quadrupole_coupling_size_MHz": 7.3, "highest_NQR_line_MHz": 2.18}, "N1": {"Vzz_1e21_V_per_m2": -9.36, "asymmetry": 0.4, "isotope": "14N", "quadrupole_coupling_size_MHz": 4.63, "highest_NQR_line_MHz": 3.93}, "N2": {"Vzz_1e21_V_per_m2": -8.11, "asymmetry": 0.3, "isotope": "14N", "quadrupole_coupling_size_MHz": 4.01, "highest_NQR_line_MHz": 3.3}, "S": {"Vzz_1e21_V_per_m2": 5.78, "asymmetry": 0.1, "isotope": "33S", "quadrupole_coupling_size_MHz": 9.69, "highest_NQR_line_MHz": 4.86}, "Cl": {"Vzz_1e21_V_per_m2": 34.8, "asymmetry": 0.12, "Vzz_axis": "towards a neighbouring C", "isotope": "35Cl", "quadrupole_coupling_size_MHz": 68.7, "highest_NQR_line_MHz": 34.4}}}, "structure": {"cell": {"a": 5.823, "b": 8.805, "c": 11.772, "beta": 99.4}, "sites": [["C", "2a", 0.0136, 0, 0.3753], ["C", "2a", 0.0485, 0.8851, 0.2987], ["C", "2a", 0.0749, 0.4044, 0.9907], ["C", "2a", 0.0694, 0.2474, 0.7036], ["C", "2a", 0.1438, 0.4778, 0.5498], ["C", "2a", 0.2277, 0.2253, 0.6289], ["C", "2a", 0.264, 0.3411, 0.5538], ["C", "2a", 0.2211, 0.8297, 0.7749], ["C", "2a", 0.3691, 0.4202, 0.1635], ["C", "2a", 0.3905, 0.9057, 0.8705], ["H", "2a", 0.0398, 0.1593, 0.7637], ["H", "2a", 0.1104, 0.1051, 0.3765], ["H", "2a", 0.1107, 0.1006, 0.0683], ["H", "2a", 0.0518, 0.8113, 0.8007], ["H", "2a", 0.1752, 0.5658, 0.49], ["H", "2a", 0.1749, 0.6018, 0.0751], ["H", "2a", 0.1921, 0.8984, 0.6963], ["H", "2a", 0.324, 0.1201, 0.6294], ["H", "2a", 0.3089, 0.308, 0.1849], ["H", "2a", 0.2882, 0.7196, 0.7532], ["H", "2a", 0.3762, 0.4916, 0.2398], ["H", "2a", 0.3294, 0.0185, 0.8909], ["H", "2a", 0.4061, 0.8379, 0.9493], ["O", "2a", 0.0952, 0.2654, 0.98], ["O", "2a", 0.3409, 0.7748, 0.1759], ["O", "2a", 0.3952, 0.0414, 0.245], ["N", "2a", 0.0838, 0.9881, 0.086], ["N", "2a", 0.1973, 0.4875, 0.0745], ["S", "2a", 0.2443, 0.9181, 0.2021], ["Cl", "2a", 0.4662, 0.3143, 0.4626]], "relaxed_in": "r²SCAN+rVV10", "starting_structure": "a measured one from the Crystallography Open Database"}, "ground_state": {"method": "r²SCAN+rVV10", "program": "dft", "energy_above_hull_meV_per_atom": 232, "magnetic_order": "none"}, "notes_on_the_results": {"notes": ["Among the atoms of Cl, Vzz lies along 2 different directions.", "By Löwdin's projections, Cl's p orbital along the axis of Vzz holds 1.27 electrons, and the two across it 1.93 each on average. These counts move charge from anions to cations, so they compare only between sites with like neighbours, and to about 0.03 electron. In our tests such counts followed large changes of a gradient, but not always those of about 10%.", "Where the asymmetry is near 1, Vzz's sign and axis say little.", "The remaining notes are on the crystal's structure and ground state.", "Its volume ends 8% smaller than in the measured structure from which it began. The calculation leaves out thermal and zero-point expansion."]}, "run_times": {"this_property": ["r²SCAN+rVV10 single point with electric field gradients (60 atoms, 72 k-points): 31 s on 16 vCPUs (AMD EPYC).", "r²SCAN+rVV10 single point (60 atoms, 72 k-points): 47 s on 16 vCPUs (AMD EPYC).", "Together these used 21 vCPU-minutes."]}}